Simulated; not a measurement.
{"step": "AlH2(hfac)* → AlH2* + hfac*", "abbreviations": {"hfac": "hexafluoroacetylacetonate, C5HO2F6"}, "face": "η₂-CuAl(001)", "about": "Part of a network of reactions for the thermal atomic layer deposition of CuAl on itself. The slab was cut from the crystal at rev-vdW-DF2's lattice (a = 12.064, b = 4.085, c = 6.914 Å), and is 11.3 Å thick, with its lowest 70% of atoms held and Al and Cu outermost. That cell is monoclinic, with β = 124.9°. In rev-vdW-DF2 it had the lowest surface energy of 43 endings of 6 low-index faces that aren't polar, each in its smallest cell, at chemical potentials midway between those of the film's equilibria with its two neighbouring solids. In rev-vdW-DF2's tests of this slab with Cl, CO and an adatom, a finer k-mesh than the energies' moved an energy of adsorption by up to 0.02 eV (1.6%), a wider cell (where the site was the same) by 0.01 eV (1.1%), and more held layers by 0.05 eV (3.6%), where the percentages are of those energies' mean size. The film is taken to be this form of the crystal, though it may grow in another, or be amorphous.", "method": "Plane-wave PAW DFT in our DFT code. rev-vdW-DF2 made the structures and vibrations, from starts that learned potentials proposed, and r²SCAN+rVV10, optB88-vdW and RPBE are single points on those structures. optB88-vdW is close kin to rev-vdW-DF2, so their agreement shows little, and RPBE has no dispersion, so it binds large fragments too weakly. A star marks what is adsorbed. Each fragment is alone in its cell on a clean face, where a film that grows is crowded and rough. Energies are electronic, with no zero-point energy unless they say so. The slab is Al72Cu66, with its lowest 96 atoms held, in a cell of 1.48 nm² by 30 Å, with a dipole correction. Its k-mesh is 2×2 shifted for structures and 3×3 shifted for energies, which are extrapolated from a Gaussian smearing of 0.2 eV. Each energy had a search for lower electronic states. rev-vdW-DF2's also tested for a magnet, and the other methods have spin only where it found one. Wavenumbers are with the slab held still, so by the reduced mass the stretch of a bond to one of its atoms is too low, by up to about half where that atom is much the lighter. Reactants and products are each at their lowest found, and apart, from runs that aren't among those timed here. Free molecules and solids were relaxed in rev-vdW-DF2 too, in cells and meshes of their own, and each method has one cutoff for them and the slab. Atoms count as bonded within 1.22 times the sum of their covalent radii plus 0.1 Å, and hollows of different stacking aren't told apart.", "search": "The learned potential PET-MAD began 32 scans, and refined the lowest, which it also tried at 24 other places. Another learned potential climbed from 32 copies of the lowest tops. DFT tried 2 of the lowest paths, and a lower one may exist. Moves between sites and conformers are taken to be faster than the step. One calculator jumped between all these structures, which is the likely cause of any warning on its trajectory's energy.", "known_errors": ["Against 15 barriers of small molecules on Ru, Rh, Ir and NiAl, derived from measurements (three are those of functionals that match molecular beams, one of them RPBE), the mean absolute error was 0.41 eV (46% of the mean size) in rev-vdW-DF2, 0.50 (55%) in r²SCAN+rVV10, 0.35 (39%) in optB88-vdW and 0.16 (18%) in RPBE. On average rev-vdW-DF2 put the 7 from the gas 0.56 eV (77%) too low, the 5 splittings on the surface 0.29 eV (31%) too low and the 3 recombinations 0.28 eV (22%) too high. In rev-vdW-DF2, 29 differences between them of over 0.2 eV (0.87 on average) were 58% off, and 86% had the right sign. So rev-vdW-DF2 missed our pass mark (0.2 eV and 25%, with differences under 50% off and 85% right in sign). RPBE met it. Trends between faces are barely tested. No measured case had a halogen, a precursor or a large ligand, or was on Mo or a silicide.", "In all 26 whole reactions that were checked against tabulated enthalpies (of metal halides, carbonyls and RuO₄), all four methods put the way from the gaseous precursor to the film too far uphill, by a mean 1.6 to 1.9 eV a molecule (47% to 57% of the mean size). Their spread doesn't show this error, and how it's shared among the steps is unknown.", "A random 162 steps were searched again on PET-MAD alone, about three times as hard and from another seed. In rev-vdW-DF2 its top was over 0.1 eV lower (about 14% of a typical barrier) in 24, and that much higher in 11. Only 10 of the lower ones were converged saddles that lead to the products, and those were at most 0.5 eV lower.", "As a test of the program alone, VASP made r²SCAN+rVV10 single points on the same structures for 1099 steps of smaller fragments without spin. Its barriers differed from our DFT code's by a mean 0.004 eV (0.6% of their mean size), and by at most 0.03."], "outcome": "On the lowest proposed path DFT couldn't converge this step's saddle, so the barrier is only an estimate, which may be too high or too low. The top is no stationary point: DFT relaxed it with its reacting coordinates held where PET-MAD's path was highest, and with springs on any other bond within the adsorbate that was about to part. Its distances from the slab were held too, as a first relaxation slid away from that point or was otherwise unsound. ", "reaction_energy_eV": {"rev-vdW-DF2": 0.79, "r²SCAN+rVV10": 0.94, "optB88-vdW": 0.78, "RPBE": 0.61, "range": "0.33 eV, 42% of their mean size (0.16 eV without RPBE)", "signs": "agree"}, "in_rev-vdW-DF2": {"apart": {"AlH2(hfac)*": "Al to 3 Al and 1 Cu; H to 1 Al; O to 1 Al (×2); C to 1 Al", "AlH2*": "Al to 3 Al and 2 Cu; H to 1 Al (×2)", "hfac*": "O to 1 Al (×2); C to 1 Al"}, "at_the_top": {"bonds_to_the_slab_Å": {"Al1–Cu(s)": [2.31], "Al1–Al(s)": [2.62, 3.15], "H3–Al(s)": [1.74], "O4–Al(s)": [1.78], "C8–Al(s)": [2.13], "O9–Al(s)": [1.75], "F13–Al(s)": [2.06]}, "own_bonds_Å": {"Al1–H2": 1.59, "Al1–H3": 1.75, "O4–C5": 1.35, "C5–C6": 1.35, "C6–C8": 1.49, "C8–O9": 1.4, "C8–C10": 1.51, "C10–F11": 1.33, "C10–F12": 1.33, "C10–F13": 1.5, "C5–C14": 1.51, "C14–F15": 1.35, "C14–F16": 1.38, "C14–F17": 1.35}, "bader_charge_e": -2.25, "bader_charges_e": {"Al1": 1.8, "O4": -1.35, "C5": 0.6, "C6": -0.04, "C8": 0.11, "O9": -1.31, "C10": 1.58, "F11": -0.62, "F12": -0.64, "F13": -0.7, "C14": 1.7, "F15": -0.62, "F16": -0.65, "F17": -0.64}, "work_function_eV": {"clean": 4.1, "with_it": 4.72}, "d_band_centre_of_the_bonded_atoms_when_clean_eV": -3.42, "largest_move_of_a_slab_atom_Å": 0.39, "wavenumbers_cm-1": "57i 28 33 40 57 69 84 115 147 164 178 208 225 263 282 289 299 329 337 352 376 414 438 467 469 499 509 545 575 608 652 661 709 743 813 827 884 981 1012 1051 1115 1136 1159 1194 1248 1272 1326 1333 1602 1866 3101", "structure_Å": "Al1 0.00 0.00 2.06; H2 -0.19 -0.05 3.64; H3 1.54 -0.77 1.75; O4 2.82 2.09 1.90; C5 3.11 3.15 2.69; C6 2.48 4.34 2.76; H7 2.90 5.08 3.45; C8 1.26 4.75 1.99; O9 0.42 3.67 1.70; C10 0.48 5.77 2.79; F11 -0.22 5.31 3.82; F12 1.21 6.82 3.17; F13 -0.60 6.41 1.96; C14 4.31 2.87 3.58; F15 4.10 1.77 4.34; F16 5.43 2.61 2.84; F17 4.62 3.89 4.41; Al(s) 1.32 -1.02 0.04; Cu(s) -0.81 0.53 -0.03; Al(s) -1.40 -1.90 -0.03; Al(s) 3.41 1.91 0.23; Al(s) 2.06 5.65 0.23; Al(s) 0.01 2.92 0.16; Al(s) -1.30 6.66 0.05"}}, "notes": ["Whatever has over nine atoms other than H is in a wider cell than the rest. Each energy is taken against its own cell's clean slab.", "No barrier was sought between the gas and its adsorbed state."], "run_times": ["a search for a fragment's poses with the learned potential PET-MAD (155 atoms): 1,961 s on 16 vCPUs (AMD EPYC).", "a search for a step's saddles with the learned potential PET-MAD (155 atoms): 4,221 s on 16 vCPUs (AMD EPYC).", "rev-vdW-DF2 search for a saddle and its ends in our DFT code, with the learned potential PET-MAD choosing the steps, 2 runs (155 atoms): 3,372 to 7,430 s each on 16 vCPUs (AMD EPYC).", "rev-vdW-DF2 relaxation of a slab in our DFT code (138 atoms): 83 s on 16 vCPUs (AMD EPYC).", "rev-vdW-DF2 single point on a slab in our DFT code, with a search for lower electronic states, 3 runs (138 to 155 atoms): 58 to 2,031 s each on 16 vCPUs (AMD EPYC, Intel Xeon).", "r²SCAN+rVV10 single point on a slab in our DFT code, with a search for lower electronic states, 2 runs (138 to 155 atoms): 311 to 970 s each on 16 vCPUs (AMD EPYC, Intel Xeon).", "optB88-vdW single point on a slab in our DFT code, with a search for lower electronic states, 2 runs (138 to 155 atoms): 122 to 238 s each on 16 vCPUs (AMD EPYC, Intel Xeon).", "RPBE single point on a slab in our DFT code, with a search for lower electronic states, 2 runs (138 to 155 atoms): 166 to 231 s each on 16 vCPUs (Intel Xeon).", "searches for saddles and their ends with a learned potential, and not DFT (155 atoms): 37 s on one shared H100.", "rev-vdW-DF2 relaxation of a held top in our DFT code, with the learned potential PET-MAD choosing the steps, 2 runs (155 atoms): 149 to 250 s each on 16 vCPUs (AMD EPYC, Intel Xeon).", "rev-vdW-DF2 force constants of an adsorbate by finite differences in our DFT code, 3 runs (155 atoms): 1,034 to 1,903 s each on 16 vCPUs (AMD EPYC, Intel Xeon)."]}